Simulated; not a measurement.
{"formula": "C6H14Cl2Na2O9S2", "space_group": "C2/c", "property": "relaxed structure and formation energy", "method": {"name": "r²SCAN+rVV10", "program": "dft", "known_error": "On molecular and organic crystals with hydrogen in our tests, none with a Hubbard U, it put 14 formation energies 0.1 eV per atom below their measured enthalpies, and made volumes 5% too small, on average. Its competing phases and elements may have used any of our builds. Put on one zero, their energies agreed within 0.13 meV per atom in nine of ten, but about one magnetic run in fifty ended in another state."}, "notes": ["The hull is built from a list of measured and predicted phases of these elements, in the same method. Most of those were relaxed by a learned potential and then loosely by DFT, which in a few left the potential's cell as it was.", "The formation energy leaves out zero-point energy, which matters with so much hydrogen.", "An organic compound can lie far above the hull and still keep, since its bonds change only over high barriers.", "The groups are judged by their atoms' distances, and leave out bonds to metals.", "A label such as H1 counts that element's sites, in the structure's order.", "Our list of phases has no other structure of this formula, so none was compared.", "The gap in r²SCAN+rVV10 is typically 20 to 30% too narrow, by our tests."], "values": {"formation_energy_eV_per_atom": -0.838, "energy_above_hull_meV_per_atom": 166, "cohesive_energy_eV_per_atom": 4.14, "band_gap_eV": 5.42, "gap_is_direct": false, "least_direct_gap_eV": 5.43, "density_g_per_cm3": 1.85, "volume_Å3_per_atom": 10.56, "magnetic_order": "none", "covalent_groups_of_non_metals_per_formula_unit": {"H2O": 1, "C3H6ClO4S": 2}, "dimensions_of_bonding": 2, "is_polar": false, "nearest_neighbours_Å": {"H–O": 0.97, "H–C": 1.09, "O–S": 1.46, "C–Cl": 1.8, "Na–O": 2.27}, "neighbours": {"Na": "6 O at 2.27 to 2.41 Å [NaO₆ octahedron, angles 75 to 106°]", "H1": "1 O at 0.97 Å, facing 1 O at 2.30 Å (O–H···O 157°)", "H2": "1 O at 0.98 Å, facing 1 O at 1.77 Å (O–H···O 177°)", "H3, H4, H5, H6 and H7": "1 C at 1.09 to 1.10 Å", "C1": "2 H at 1.09 Å (109° apart), 1 C at 1.53 Å and 1 S at 1.78 Å (C–C–S 113°)", "C2": "1 H at 1.10 Å, 1 O at 1.41 Å and 2 C at 1.51 and 1.53 Å", "C3": "2 H at 1.09 Å (110° apart), 1 C at 1.51 Å and 1 Cl at 1.80 Å (C–C–Cl 112°)", "O1": "2 H at 0.97 Å (105° apart) and 2 Na at 2.33 Å (Na–O–Na 113°)", "O2": "1 S at 1.46 Å and 2 Na at 2.35 and 2.41 Å", "O3 and O4": "1 S at 1.46 to 1.47 Å and 1 Na at 2.27 to 2.30 Å", "O5": "1 H at 0.98 Å, 1 C at 1.41 Å and 1 Na at 2.39 Å", "S": "3 O (2 at 1.46 and 1 at 1.47 Å) and 1 C at 1.78 Å", "Cl": "1 C at 1.80 Å"}, "shortest_distances_of_other_pairs_Å": {"Na–Na": 3.45}, "lowest_mixture_of_other_formulas": [{"formula": "H2O", "space_group": "R-3", "share_of_atoms": 0.6, "formation_energy_eV_per_atom": -1.067, "structure_is_from": "the Materials Project"}, {"formula": "C", "share_of_atoms": 0.143}, {"formula": "NaCl", "space_group": "Fm-3m", "share_of_atoms": 0.114, "formation_energy_eV_per_atom": -2.147, "structure_is_from": "the Materials Project"}, {"formula": "CO2", "space_group": "Pa-3", "share_of_atoms": 0.086, "formation_energy_eV_per_atom": -1.384, "structure_is_from": "the Materials Project"}, {"formula": "S", "share_of_atoms": 0.057}], "energy_above_that_mixture_meV_per_atom": 166}, "measured": ["Measured at an unlisted temperature: a = 28.523 Å, b = 5.276 Å, c = 10.722 Å and β = 101.67° (Xu and Zhou, Acta Crystallographica E, 2007; COD 2212359). The relaxed volume is 6.4% smaller. In the measured cell, the relaxed fractional coordinates put the farthest atom 0.37 Å from its measured place.", "Measured: volume 11.29 Å³/atom (293 K, diffraction)."], "structure": {"cell": {"a": 27.494, "b": 5.268, "c": 10.457, "beta": 102.4}, "sites": [["Na", "8f", 0.0448, 0.1097, 0.1296], ["H", "8f", 0.02, 0.2471, 0.8136], ["H", "8f", 0.0964, 0.3221, 0.742], ["H", "8f", 0.1274, 0.0344, 0.4667], ["H", "8f", 0.1609, 0.4436, 0.6772], ["H", "8f", 0.1601, 0.3209, 0.4536], ["H", "8f", 0.1822, 0.1243, 0.1729], ["H", "8f", 0.2226, 0.114, 0.6337], ["C", "8f", 0.1327, 0.2308, 0.5007], ["C", "8f", 0.1497, 0.2478, 0.6501], ["C", "8f", 0.194, 0.0727, 0.6883], ["O", "4e", 0, 0.8648, 0.25], ["O", "8f", 0.036, 0.2339, 0.4745], ["O", "8f", 0.0705, 0.3995, 0.2955], ["O", "8f", 0.0795, 0.3573, 0.9948], ["O", "8f", 0.1125, 0.17, 0.7161], ["S", "8f", 0.0752, 0.3874, 0.4385], ["Cl", "8f", 0.2231, 0.1032, 0.8592]], "relaxed_in": "r²SCAN+rVV10", "before_relaxation": {"source": "a measured one from the Crystallography Open Database", "space_group": "C2/c", "cell": {"a": 28.523, "b": 5.276, "c": 10.722, "beta": 101.67}, "sites": [["Na", "8f", 0.0432, 0.1155, 0.1315], ["H", "8f", 0.019, 0.242, 0.797], ["H", "8f", 0.0982, 0.295, 0.75], ["H", "8f", 0.1262, 0.0509, 0.4809], ["H", "8f", 0.1516, 0.4409, 0.6668], ["H", "8f", 0.1537, 0.2996, 0.4597], ["H", "8f", 0.1844, 0.0675, 0.1743], ["H", "8f", 0.2142, 0.161, 0.6377], ["C", "8f", 0.1293, 0.2301, 0.5012], ["C", "8f", 0.1455, 0.2614, 0.6462], ["C", "8f", 0.1911, 0.1116, 0.6884], ["O", "4e", 0, 0.8551, 0.25], ["O", "8f", 0.0364, 0.2275, 0.4743], ["O", "8f", 0.0702, 0.396, 0.302], ["O", "8f", 0.0772, 0.3653, 0.9958], ["O", "8f", 0.1106, 0.1675, 0.7118], ["S", "8f", 0.074, 0.3828, 0.4403], ["Cl", "8f", 0.2162, 0.1635, 0.8528]]}}, "notes_on_the_results": {"notes": ["DFT reaches this structure both by itself and after a learned potential has taken the relaxation's first steps. No distortion of lower symmetry was looked for, except any that an order of spins or orbitals brings, so the crystal may be unstable against one.", "Its volume ends 6% smaller than in the measured structure from which it began. The calculation leaves out thermal and zero-point expansion.", "Through its 6 O, Na shares an edge with 1 Na, and corners with 1 Na (Na–O–Na 113°) and 4 S. Through its 3 O, S shares corners with 4 Na. That count leaves out C and Cl.", "The strongest bonds, judged by their lengths, form layers, and the shortest contact between those is H–Cl at 2.97 Å. Between atoms other than H it is Cl–Cl at 3.37 Å.", "The formation energy is relative to bcc Na, H₂ molecules, graphite, O₂ molecules, orthorhombic S₈ and Cl₂ molecules.", "The relaxed crystal is itself among the listed phases, and the Materials Project or the COD lists a sample in its space group.", "No moments survive from a start with parallel spins.", "The band gap is indirect, from a point near k = (0.83, 0.37, 0) to Γ. The least direct gap lies at the zone-boundary point k = (1, 0, 0). Here k is in the reciprocal axes of the conventional cell."]}, "run_times": {"relaxation_and_ground_state": ["The learned potential PET-MAD, first guess at the structure, which DFT may not use (70 atoms): 28 s on 4 vCPUs (AMD EPYC).", "r²SCAN+rVV10 single point, 2 runs (70 atoms, 15 k-points, spin-polarised): 25 to 26 s each on 4 vCPUs (AMD EPYC 9R45).", "r²SCAN+rVV10 relaxation, 2 runs (70 atoms): 25 s (15 k-points, 13 steps) and 26 s (60 k-points, 2 steps) on 16 vCPUs (AMD EPYC).", "r²SCAN+rVV10 relaxation (70 atoms, 10 k-points, 13 steps): 1.7 min on 4 vCPUs (Intel Xeon Platinum 8375C).", "r²SCAN+rVV10 single point with band energies, 2 runs (70 atoms, 15 k-points): 16 s (bands at 26 k-points) and 25 s (bands at 41 k-points) on 16 vCPUs.", "Together these used 37 vCPU-minutes."]}}